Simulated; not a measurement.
{"material": "amorphous SiO₂/largely crystalline HfO₂ with an oxide layer of 50% La and 50% Th", "family": "dipole layers between amorphous silica and largely crystalline hafnia", "design": {"dopant": "Th", "codopant": "La", "share": 50}, "added_cations_1e14_per_cm2": {"La": 3.63, "Th": 3.63}, "method": "Learned potentials made this structure. NEP89 quenched the two films, and PET-MAD relaxed them, and then, with every mass set to 25 u, melted the middle of the stack at 5000 K, held it at 3200 K for 4.5 ps, cooled it to 1400 K in 9 ps and then to 100 K, and relaxed it. r²SCAN at 500 eV (PAW, Γ point, dipole correction) then relaxed it for up to 12 steps, towards 0.12 eV/Å. Atoms tagged 0 stayed where the potentials put them, and those tagged 2 moved as one body. The undoped stacks' and crystalline oxides' values were calculated beforehand in the DFT code, with the same PAW files. A threshold shift is the vacuum step of a blank, which is the same stack with a layer of HfO₂, less this stack's.", "check_against_measurements": "This method missed its check: for six elements, differences between mean shifts were 0.32 V off, where 0.25 was allowed and predicting no change gives 0.44. That supports a large change's direction, and not its size. The other quantities are unchecked. No measured shift was compared for Th.", "limits": "There is no silicon channel, gate metal or fixed charge, and the layer was put at the interface by hand. The potentials have no explicit long-range electrostatics. PET-MAD's energies favour large dipoles more than r²SCAN's do, so it probably exaggerates differences between layers. The slab's free faces can set its gap. The melt's height is fixed by an assumed volume for each oxide, which the added thickness mostly repeats.", "note": "This is one small glass. Its step scatters from glass to glass by 0.6 to 1.2 V, depending on the layer, so only the mean of many is a prediction. A state's shares are as the DFT code divides it among the atoms, and another division would give other shares.", "zero_of_the_shifts": "The blank only adds HfO₂ to HfO₂, which should shift nothing, yet its vacuum step lies 0.26 ± 0.05 V from that of the stack with no layer, for an unknown cause. So the zero of these shifts is unsure by about that much, and those from the blank were mostly more negative than the measured ones.", "threshold_shift_of_all_cells_V": {"mean": -0.472, "standard_error": 0.069, "cells": 128, "mean_from_the_stack_with_no_layer": -0.207}, "r2SCAN": {"vacuum_step_hafnia_less_silica_eV": -1.923, "slab_gap_eV": 3.426, "highest_filled_state_shares": {"Si": 0.03, "O": 0.94, "Hf": 0.0, "Th": 0.01, "La": 0.03}, "lowest_empty_state_shares": {"Si": 0.0, "O": 0.41, "Hf": 0.58, "Th": 0.0, "La": 0.01}, "threshold_shift_V": 0.527, "largest_force_left_eV_per_angstrom": 0.063, "dopants": {"La": {"effective_coordination_number": 6.34, "oxygen_bond_angstrom": 2.462, "share_of_its_oxygens_on_Si": 0.43, "share_of_its_oxygens_on_Hf": 0.52}, "Th": {"effective_coordination_number": 5.52, "oxygen_bond_angstrom": 2.333, "share_of_its_oxygens_on_Si": 0.71, "share_of_its_oxygens_on_Hf": 0.33}}, "Si_O_Si_bridges": 38, "oxygens_on_one_Si": 20, "O_O_bonds": 0}, "structure_from_the_learned_potentials": {"cell_angstrom": [10.5, 10.5, 29.0], "elements": "Si O O Si O O O O O O O O O O Si O O O O Si O Si O Si O O O Si O O Si O Si Si O O O O O Si O O Si Si Si Si Si O O O O O O Si Si O O O Si Si Si Si O O O O O O Si Si O O O O Hf O O Hf Hf O O Hf O O O O O Hf Hf O O Hf Hf O O Hf O O O O O Hf O O O Hf Hf Hf O O Hf O O O Hf O O O O O O O O Hf O Hf Hf Hf Hf O O O O O O O O Hf Hf Hf Hf O O O O O O Th O O La La O Th Th O O O O La O O O La O Th", "tags": "1001111100110100100000001010110110011001000101000001100100111100111110012212212222211111122211212111212122211212122211221122112121112212122211111111111111111111111111", "positions_angstrom": [[5.831, 5.43, 9.601], [6.033, 1.217, 6.054], [3.886, 8.082, 8.37], [10.217, 1.264, 14.025], [2.75, 10.082, 11.429], [1.808, 6.102, 11.363], [7.724, 9.307, 9.696], [6.256, 3.93, 10.128], [4.447, 2.524, 7.781], [1.002, 2.716, 5.018], [2.944, 1.944, 12.636], [1.094, 1.319, 18.347], [8.086, 0.843, 7.74], [1.449, 7.763, 9.49], [3.244, 1.565, 8.311], [6.092, 9.52, 7.587], [10.001, 2.894, 14.078], [9.304, 9.105, 7.789], [6.905, 5.936, 5.783], [1.547, 9.244, 5.621], [5.449, 5.414, 8.033], [9.769, 4.477, 8.25], [0.288, 3.91, 7.15], [2.596, 6.413, 5.744], [6.282, 9.504, 12.916], [10.462, 9.365, 5.342], [7.564, 1.033, 11.924], [6.982, 0.121, 6.757], [10.194, 1.006, 12.436], [9.492, 0.533, 9.976], [2.14, 1.703, 5.632], [8.176, 4.437, 11.997], [4.755, 7.116, 14.791], [4.805, 9.402, 8.558], [7.857, 9.764, 5.688], [8.851, 3.671, 9.356], [3.49, 7.705, 14.02], [8.753, 5.523, 7.56], [1.642, 5.239, 5.146], [3.36, 1.067, 11.327], [5.622, 3.816, 5.882], [9.032, 7.354, 5.726], [8.516, 5.862, 5.996], [9.846, 7.987, 12.458], [4.952, 2.414, 6.23], [9.016, 0.406, 11.538], [9.152, 8.893, 6.154], [4.192, 6.049, 5.725], [2.104, 0.169, 5.08], [2.278, 7.878, 5.039], [9.487, 4.816, 5.135], [2.944, 1.801, 9.883], [9.92, 7.173, 11.042], [5.515, 5.344, 6.398], [2.284, 7.912, 8.122], [5.21, 9.132, 10.109], [2.138, 6.531, 7.299], [2.01, 1.713, 7.268], [8.696, 10.226, 8.804], [0.712, 6.475, 10.288], [10.478, 3.701, 15.377], [7.825, 4.373, 10.443], [3.814, 0.082, 8.148], [1.738, 9.137, 7.225], [0.225, 5.365, 9.249], [8.599, 7.296, 13.279], [1.592, 3.657, 15.454], [5.01, 0.975, 11.391], [6.072, 0.641, 12.573], [0.465, 4.179, 5.56], [3.65, 2.209, 5.283], [7.442, 5.967, 9.908], [7.377, 10.123, 23.916], [2.129, 3.112, 23.933], [7.549, 8.185, 19.85], [2.129, 10.117, 23.921], [4.572, 6.609, 23.982], [2.373, 8.483, 19.779], [6.002, 3.112, 22.442], [9.816, 3.116, 23.979], [7.376, 3.12, 23.909], [0.756, 10.118, 22.45], [9.818, 6.62, 23.973], [9.3, 8.822, 19.29], [6.479, 1.998, 17.985], [9.844, 5.165, 15.318], [3.457, 3.177, 19.995], [2.577, 5.014, 16.612], [7.358, 4.917, 19.854], [2.129, 6.62, 23.932], [4.573, 3.107, 23.977], [0.758, 3.119, 22.458], [4.773, 3.235, 18.378], [8.681, 3.292, 19.687], [10.142, 4.867, 22.164], [10.328, 2.84, 18.609], [2.165, 8.365, 21.97], [1.002, 10.118, 20.278], [6.68, 10.158, 20.09], [6.212, 6.593, 20.352], [7.413, 8.367, 21.965], [2.157, 4.762, 19.869], [10.14, 8.368, 22.158], [1.428, 6.633, 20.22], [2.168, 4.87, 21.977], [8.671, 8.368, 23.547], [3.421, 1.36, 23.555], [7.419, 1.538, 19.751], [1.533, 6.638, 16.289], [7.415, 4.875, 21.96], [2.544, 1.245, 19.851], [4.572, 10.11, 23.98], [8.636, 6.296, 19.323], [9.818, 10.118, 23.972], [8.668, 1.367, 23.544], [7.412, 1.368, 21.958], [6.203, 4.893, 18.187], [3.934, 7.826, 18.588], [10.141, 1.371, 22.16], [4.885, 1.361, 22.158], [8.933, 1.117, 18.33], [8.891, 0.675, 14.825], [4.89, 4.864, 22.167], [3.421, 8.359, 23.555], [6.152, 3.088, 20.289], [5.264, 6.685, 17.719], [8.668, 4.867, 23.547], [10.406, 10.03, 18.281], [6.003, 10.113, 22.447], [7.247, 3.352, 15.369], [3.477, 10.386, 15.823], [3.597, 5.194, 18.423], [2.165, 1.372, 21.97], [4.889, 8.361, 22.164], [1.084, 0.773, 14.724], [7.378, 6.619, 23.926], [3.6, 10.06, 20.014], [0.759, 6.618, 22.455], [6.008, 6.614, 22.452], [3.424, 4.861, 23.56], [7.839, 1.766, 16.32], [9.728, 2.921, 16.64], [6.859, 10.499, 16.323], [1.018, 4.504, 18.116], [3.973, 3.364, 16.512], [9.766, 9.047, 16.523], [7.932, 6.835, 15.909], [7.645, 8.866, 15.095], [0.914, 3.14, 20.338], [5.05, 6.442, 10.57], [9.859, 6.75, 17.3], [3.163, 7.907, 11.626], [1.507, 8.87, 17.998], [3.406, 1.786, 14.767], [7.807, 5.143, 14.174], [5.545, 1.354, 13.926], [4.313, 5.975, 15.928], [5.407, 8.12, 15.926], [0.677, 8.311, 13.237], [1.713, 8.881, 15.308], [3.874, 1.431, 18.315], [8.958, 9.331, 12.028], [6.627, 8.109, 18.123], [4.94, 10.015, 17.719], [5.945, 6.588, 13.825], [6.866, 8.042, 11.143]]}, "structure_after_r2SCAN": {"cell_angstrom": [10.5, 10.5, 29.0], "elements": "Si O O Si O O O O O O O O O O Si O O O O Si O Si O Si O O O Si O O Si O Si Si O O O O O Si O O Si Si Si Si Si O O O O O O Si Si O O O Si Si Si Si O O O O O O Si Si O O O O Hf O O Hf Hf O O Hf O O O O O Hf Hf O O Hf Hf O O Hf O O O O O Hf O O O Hf Hf Hf O O Hf O O O Hf O O O O O O O O Hf O Hf Hf Hf Hf O O O O O O O O Hf Hf Hf Hf O O O O O O Th O O La La O Th Th O O O O La O O O La O Th", "tags": "1001111100110100100000001010110110011001000101000001100100111100111110012212212222211111122211212111212122211212122211221122112121112212122211111111111111111111111111", "positions_angstrom": [[5.868, 5.471, 9.591], [6.033, 1.217, 6.054], [3.886, 8.082, 8.37], [10.693, 1.614, 13.691], [3.039, 10.268, 11.625], [1.817, 6.11, 11.339], [7.791, 9.48, 9.765], [6.294, 3.984, 10.16], [4.447, 2.524, 7.781], [1.002, 2.716, 5.018], [3.324, 2.298, 12.466], [1.648, 1.67, 17.947], [8.086, 0.843, 7.74], [1.465, 7.788, 9.485], [3.244, 1.565, 8.311], [6.092, 9.52, 7.587], [10.537, 3.252, 13.701], [9.304, 9.105, 7.789], [6.905, 5.936, 5.783], [1.547, 9.244, 5.621], [5.449, 5.414, 8.033], [9.769, 4.477, 8.25], [0.288, 3.91, 7.15], [2.596, 6.413, 5.744], [6.638, 9.777, 12.756], [10.462, 9.365, 5.342], [7.892, 1.304, 11.711], [6.982, 0.121, 6.757], [10.566, 1.28, 12.123], [9.743, 0.566, 9.793], [2.14, 1.703, 5.632], [8.324, 4.615, 11.915], [5.237, 7.504, 14.428], [4.805, 9.402, 8.558], [7.857, 9.764, 5.688], [8.857, 3.655, 9.334], [3.924, 8.017, 13.703], [8.753, 5.523, 7.56], [1.642, 5.239, 5.146], [3.624, 1.227, 11.286], [5.622, 3.816, 5.882], [9.032, 7.354, 5.726], [8.516, 5.862, 5.996], [10.127, 8.208, 12.287], [4.952, 2.414, 6.23], [9.322, 0.609, 11.366], [9.152, 8.893, 6.154], [4.192, 6.049, 5.725], [2.104, 0.169, 5.08], [2.278, 7.878, 5.039], [9.487, 4.816, 5.135], [2.995, 1.822, 9.872], [9.961, 7.304, 10.938], [5.515, 5.344, 6.398], [2.284, 7.912, 8.122], [5.24, 9.144, 10.098], [2.138, 6.531, 7.299], [2.01, 1.713, 7.268], [8.764, 10.27, 8.776], [0.729, 6.48, 10.269], [11.017, 4.07, 14.992], [7.872, 4.43, 10.401], [3.814, 0.082, 8.148], [1.738, 9.137, 7.225], [0.211, 5.383, 9.241], [9.01, 7.544, 13.272], [2.126, 4.072, 15.09], [5.282, 1.124, 11.181], [6.398, 0.882, 12.339], [0.465, 4.179, 5.56], [3.65, 2.209, 5.283], [7.479, 6.006, 9.827], [8.031, 10.502, 23.522], [2.783, 3.491, 23.539], [8.122, 8.58, 19.456], [2.784, 10.496, 23.527], [5.227, 6.988, 23.588], [2.979, 8.843, 19.363], [6.656, 3.492, 22.048], [10.471, 3.495, 23.585], [8.031, 3.499, 23.515], [1.411, 10.497, 22.055], [10.472, 6.998, 23.579], [9.888, 9.21, 18.966], [7.008, 2.324, 17.676], [10.32, 5.508, 15.001], [4.065, 3.551, 19.617], [3.14, 5.408, 16.241], [7.954, 5.288, 19.46], [2.783, 6.998, 23.538], [5.227, 3.486, 23.583], [1.413, 3.498, 22.064], [5.346, 3.617, 17.983], [9.273, 3.672, 19.276], [10.796, 5.246, 21.77], [10.923, 3.211, 18.219], [2.82, 8.744, 21.576], [1.606, 10.494, 19.89], [7.257, 10.532, 19.769], [6.822, 6.972, 19.965], [8.068, 8.746, 21.57], [2.766, 5.137, 19.47], [10.794, 8.748, 21.764], [2.042, 7.006, 19.849], [2.822, 5.249, 21.582], [9.326, 8.747, 23.152], [4.075, 1.739, 23.161], [7.999, 1.91, 19.38], [2.084, 7.006, 15.914], [8.069, 5.254, 21.566], [3.118, 1.636, 19.435], [5.226, 10.489, 23.586], [9.219, 6.677, 18.935], [10.472, 10.497, 23.578], [9.322, 1.746, 23.15], [8.066, 1.747, 21.564], [6.787, 5.257, 17.811], [4.538, 8.18, 18.193], [10.795, 1.75, 21.766], [5.54, 1.74, 21.764], [9.502, 1.468, 17.978], [9.386, 1.039, 14.522], [5.545, 5.243, 21.773], [4.075, 8.738, 23.161], [6.765, 3.482, 19.929], [5.912, 7.063, 17.3], [9.323, 5.246, 23.153], [10.976, 10.376, 17.906], [6.657, 10.492, 22.053], [7.706, 3.639, 15.205], [3.938, 10.664, 15.53], [4.188, 5.586, 18.053], [2.819, 1.751, 21.576], [5.543, 8.74, 21.77], [1.536, 1.119, 14.43], [8.033, 6.998, 23.532], [4.18, 10.452, 19.589], [1.414, 6.997, 22.061], [6.662, 6.993, 22.058], [4.078, 5.24, 23.166], [8.409, 2.073, 16.044], [10.318, 3.26, 16.266], [7.379, 10.86, 16.02], [1.592, 4.887, 17.744], [4.538, 3.794, 16.142], [10.27, 9.356, 16.177], [8.233, 7.056, 15.758], [8.155, 9.2, 14.859], [1.536, 3.49, 19.941], [5.111, 6.489, 10.561], [10.42, 7.066, 16.932], [3.221, 7.991, 11.421], [2.058, 9.205, 17.617], [3.854, 2.13, 14.552], [8.178, 5.438, 14.042], [5.923, 1.68, 13.659], [4.903, 6.329, 15.55], [5.912, 8.513, 15.535], [1.053, 8.479, 12.909], [2.202, 9.254, 14.919], [4.371, 1.848, 17.861], [9.269, 9.586, 12.005], [7.201, 8.558, 17.736], [5.451, 10.384, 17.357], [6.364, 6.964, 13.393], [6.955, 8.098, 11.138]]}, "run_times": ["melt and quench of 2 cells with the learned potential PET-MAD, 64 runs (166 atoms): 2,621 to 6,286 s each on 4 vCPUs (AMD EPYC, Intel Xeon).", "r²SCAN relaxation, 128 runs (166 atoms): 142 to 2,035 s each on 16 vCPUs (AMD EPYC, Intel Xeon).", "HSE06 single point, 4 runs (166 atoms): 445 to 639 s each on 16 vCPUs (AMD EPYC)."]}